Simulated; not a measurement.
{"formula": "Cu10Mn2Fe3Sn5S20", "space_group": "I222", "property": "electric field gradients and quadrupole couplings", "method": {"name": "r²SCAN", "program": "dft", "known_error": "In our tests on 74 crystals, none a known magnet or with a U, 83 quadrupole couplings lay typically 10% from the measured ones, but small ones can be far off, and in four salts with nearly degenerate d orbitals Fe's Mössbauer splittings were mostly 1.6 to 3 times too large."}, "notes": ["The gradients are for atoms at rest. Vzz is the tensor's principal value of largest size. A coupling is the size of eQVzz/h, for the isotope's tabulated quadrupole moment Q (Stone, IAEA, INDC(NDS)-0833, 2021). A site's number counts its element's sites in the structure's order.", "Spin–orbit coupling is left out, which can move the gradients at and beside Sn. In our tests it moved some heavy elements' by next to nothing, and Bi's in Bi₂Se₃ by over half.", "The remaining notes are on the crystal's structure and ground state.", "r²SCAN can choose the wrong magnetic order, or give one to a crystal that really has none."], "caution": "Some of these results are doubtful; see the notes after them.", "values": {"sites": {"Cu1": {"Vzz_1e21_V_per_m2": -0.84, "asymmetry": 0.25, "Vzz_axis": "along b", "isotope": "63Cu", "quadrupole_coupling_size_MHz": 4.44, "highest_NQR_line_MHz": 2.25}, "Cu2": {"Vzz_1e21_V_per_m2": -0.84, "asymmetry": 0.82, "isotope": "63Cu", "quadrupole_coupling_size_MHz": 4.47, "highest_NQR_line_MHz": 2.47}, "Cu3": {"Vzz_1e21_V_per_m2": -0.7, "asymmetry": 0.94, "isotope": "63Cu", "quadrupole_coupling_size_MHz": 3.73, "highest_NQR_line_MHz": 2.12}, "Mn": {"Vzz_1e21_V_per_m2": 0.9, "asymmetry": 0.22, "isotope": "55Mn", "quadrupole_coupling_size_MHz": 7.22, "highest_NQR_line_MHz": 2.14}, "Fe1": {"Vzz_1e21_V_per_m2": -12.8, "asymmetry": 0.03}, "Fe2": {"Vzz_1e21_V_per_m2": -12.8, "asymmetry": 0.01}, "Sn1": {"Vzz_1e21_V_per_m2": 1.19, "asymmetry": 0.66}, "Sn2": {"Vzz_1e21_V_per_m2": 0.62, "asymmetry": 0.83}, "Sn3": {"Vzz_1e21_V_per_m2": 0.99, "asymmetry": 0.59}, "S1": {"Vzz_1e21_V_per_m2": 10.7, "asymmetry": 0.02, "isotope": "33S", "quadrupole_coupling_size_MHz": 18.0, "highest_NQR_line_MHz": 9.01}, "S2": {"Vzz_1e21_V_per_m2": 10.4, "asymmetry": 0.01, "isotope": "33S", "quadrupole_coupling_size_MHz": 17.5, "highest_NQR_line_MHz": 8.75}, "S3": {"Vzz_1e21_V_per_m2": 10.7, "asymmetry": 0.01, "isotope": "33S", "quadrupole_coupling_size_MHz": 17.9, "highest_NQR_line_MHz": 8.96}, "S4": {"Vzz_1e21_V_per_m2": 11.1, "asymmetry": 0.06, "isotope": "33S", "quadrupole_coupling_size_MHz": 18.6, "highest_NQR_line_MHz": 9.31}, "S5": {"Vzz_1e21_V_per_m2": 11.0, "asymmetry": 0.07, "isotope": "33S", "quadrupole_coupling_size_MHz": 18.5, "highest_NQR_line_MHz": 9.26}}}, "structure": {"cell": {"a": 5.461, "b": 10.699, "c": 27.311}, "sites": [["Cu", "4g", 0, 0.2492, 0], ["Cu", "8k", 0.0028, 0.2515, 0.5992], ["Cu", "8k", 0.0021, 0.2491, 0.1992], ["Mn", "4i", 0, 0, 0.3002], ["Fe", "2c", 0, 0, 0.5], ["Fe", "4i", 0, 0, 0.0995], ["Sn", "2b", 0.5, 0, 0], ["Sn", "4j", 0, 0.5, 0.0987], ["Sn", "4j", 0, 0.5, 0.3009], ["S", "8k", 0.2387, 0.1322, 0.5473], ["S", "8k", 0.2394, 0.1313, 0.9482], ["S", "8k", 0.2391, 0.1313, 0.1473], ["S", "8k", 0.247, 0.1354, 0.3503], ["S", "8k", 0.248, 0.1357, 0.7496]], "relaxed_in": "r²SCAN", "starting_structure": "a calculated one from the Materials Project"}, "ground_state": {"method": "r²SCAN", "program": "dft", "energy_above_hull_meV_per_atom": 16, "magnetic_order": "antiferromagnetic"}, "notes_on_the_results": {"notes": ["By Löwdin's projections, Cu1's d orbitals hold 9.78 electrons, and dxy + dx²−y² − (dxz + dyz)/2 − dz² is −0.03, with z along the axis of Vzz; Cu2's d orbitals hold 9.78 electrons, and dxy + dx²−y² − (dxz + dyz)/2 − dz² is −0.03, with z along the axis of Vzz; Cu3's d orbitals hold 9.79 electrons, and dxy + dx²−y² − (dxz + dyz)/2 − dz² is −0.03, with z along the axis of Vzz. These counts move charge from anions to cations, so they compare only between sites with like neighbours, and to about 0.03 electron. A positive imbalance makes Vzz more positive, but uneven p orbitals, which aren't counted, often outweigh it.", "The gradients are those of the magnetic state, whose order, uneven filling of the orbitals or slight distortion can give a site a gradient or an asymmetry that the structure's symmetry forbids. Where it makes a site's atoms differ, the largest is given. Vzz runs from ±0.67 to 0.70 at Cu3. An NQR line leaves out the hyperfine field of that order, which would split it.", "Where the asymmetry is near 1, Vzz's sign and axis say little.", "The remaining notes are on the crystal's structure and ground state.", "Without a U, the gap in r²SCAN of a compound with moments on an open d shell can be several times too narrow."]}, "run_times": {"this_property": ["r²SCAN single point with electric field gradients (80 atoms, 32 k-points, spin-polarised): 12 min on 16 vCPUs (AMD EPYC).", "r²SCAN single point (80 atoms, 32 k-points, spin-polarised): 16 min on 16 vCPUs (AMD EPYC).", "Together these used 7.5 vCPU-hours."]}}